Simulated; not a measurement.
{"formula": "InAlAs2", "space_group": "P-4m2", "property": "lattice thermal conductivity", "of": {"temperature_K": 600}, "method": {"name": "the phonons' Boltzmann equation with three-phonon, four-phonon and isotope scattering, and wave-like tunnelling between branches, on forces from r²SCAN+rVV10", "program": "The DFT code, phono3py 4.13 and FourPhonon 1.3, with our own scripts for the force constants", "known_error": "In our test of r²SCAN near 300 K on 44 crystals that are bonded in three dimensions, it lay typically 13% above single crystals' measured values and 50% above polycrystals', and one in ten was off by a factor of 2."}, "notes": ["In and Al are ordered here on sites with like surroundings, over which a real sample may mix them at random. The conductivity is the ordered model's. Scattering by disorder is left out, so the disordered alloy's may be several times lower, above all where it mixes unlike masses.", "The conductivity is a mean over directions, for the perfect lattice as it is at 0 K, whether or not that survives to this temperature.", "The force constants were fitted to the forces in 128 randomly displaced supercells, with Born charges found by perturbation theory with r²SCAN.", "The strongest bonds set the cubic forces' share, which says little of a loosely held atom.", "The carriers' medians are weighted by the heat that each mode carries, and that of the free path needn't be the product of the other two. These medians follow whichever modes still carry the heat, so more scattering can raise them.", "Branches are counted from the lowest at each wavevector.", "The phonons' mesh has 3,757 wavevectors, and a listed mode's share of the heat is that of all its equivalent wavevectors together. The modes nearest Γ also stand for the longer waves that the mesh misses, so their shares, and those of the lowest frequencies, depend on the mesh. The four-phonon rates are sampled at random, so the lifetime and share of a mode that is scattered mostly that way can be far off.", "Tunnelling between branches is in the conductivity, and is left out of the shares of the heat and of the medians. Tunnelling isn't calculated again for any figure in grains, with one isotope or without four-phonon scattering.", "The grains' walls are taken to scatter every phonon.", "Wavevectors q are in the reciprocal axes of the conventional cell.", "The remaining notes are on the crystal's structure and ground state.", "The gap in r²SCAN+rVV10 is typically 20 to 30% too narrow, by our tests."], "caution": "The crystal's structure or ground state is in some doubt; see the notes after the results.", "structure": {"cell": {"a": 4.144, "c": 5.875}, "sites": [["In", "1a", 0, 0, 0], ["Al", "1c", 0.5, 0.5, 0.5], ["As", "2g", 0, 0.5, 0.2714]], "relaxed_in": "r²SCAN+rVV10", "starting_structure": "a calculated one, made by putting other elements into a structure from the Materials Project or the Crystallography Open Database and relaxing it with the learned potential PET-OMat"}, "values": {"conductivity_W_per_m_K": 10, "conductivity_by_axis_W_per_m_K": {"a": 11, "b": 11, "c": 8.4}, "isotopically_pure_conductivity_W_per_m_K": 10, "conductivity_in_100_nm_grains_W_per_m_K": 5.6, "lattice_thermal_diffusivity_mm2_per_s": 6.5, "isochoric_heat_capacity_MJ_per_m3_K": 1.61, "heat_carriers": {"median_free_path_nm": 86, "median_speed_km_per_s": 2.3, "median_lifetime_ps": 36, "percent_of_heat_capacity_that_carries_half_the_heat": 1.6}, "frequency_below_which_heat_is_carried_cm-1": {"50%": 48, "90%": 108}, "percent_of_heat_by_frequency_cm-1": {"0 to 20": 12, "20 to 40": 27, "40 to 60": 25, "60 to 80": 15, "80 to 100": 8, "100 to 120": 5, "120 to 140": 2, "140 to 160": 1, "over 160": 5}, "percent_of_heat_by_branch": {"1": 27, "2": 30, "3": 23, "4": 9, "5": 7, "6": 2, "7 to 12": 2}, "modes_that_carry_the_most_heat": [{"branch": 3, "at": "q = (1/17, 0, 0)", "equivalent_wavevectors": 4, "frequency_cm-1": 24, "speed_km_per_s": 4.9, "lifetime_ps": 180, "percent_of_heat": 3.6}, {"branch": 1, "at": "q = (1/17, 0, 0)", "equivalent_wavevectors": 4, "frequency_cm-1": 10, "speed_km_per_s": 2.1, "lifetime_ps": 590, "percent_of_heat": 2.2}, {"branch": 3, "at": "q = (1/17, 0, 1/13)", "equivalent_wavevectors": 8, "frequency_cm-1": 34, "speed_km_per_s": 5.0, "lifetime_ps": 60, "percent_of_heat": 2.1}, {"branch": 1, "at": "q = (1/17, 0, 1/13)", "equivalent_wavevectors": 8, "frequency_cm-1": 15, "speed_km_per_s": 2.3, "lifetime_ps": 250, "percent_of_heat": 1.7}, {"branch": 3, "at": "q = (1/17, 1/17, 1/13)", "equivalent_wavevectors": 8, "frequency_cm-1": 39, "speed_km_per_s": 4.5, "lifetime_ps": 68, "percent_of_heat": 1.7}, {"branch": 3, "at": "q = (1/17, 1/17, 0)", "equivalent_wavevectors": 4, "frequency_cm-1": 31, "speed_km_per_s": 4.4, "lifetime_ps": 120, "percent_of_heat": 1.6}, {"branch": 2, "at": "q = (1/17, 0, 1/13)", "equivalent_wavevectors": 8, "frequency_cm-1": 16, "speed_km_per_s": 2.5, "lifetime_ps": 180, "percent_of_heat": 1.5}, {"branch": 1, "at": "q = (1/17, 1/17, 1/13)", "equivalent_wavevectors": 8, "frequency_cm-1": 18, "speed_km_per_s": 2.5, "lifetime_ps": 170, "percent_of_heat": 1.3}], "heat_capacity_weighted_anharmonic_linewidth_percent_of_frequency": 1.2, "cubic_forces_at_classical_thermal_displacements_percent_of_harmonic": 24, "four_phonon_percent_of_heat_carrying_phonons_scattering": 23, "tunnelling_percent_of_conductivity": 1}, "ground_state": {"method": "r²SCAN+rVV10", "program": "dft", "energy_above_hull_meV_per_atom": 12, "magnetic_order": "none"}, "notes_on_the_results": {"notes": ["The conductivity would be 36% higher without four-phonon scattering, and 2% lower in the relaxation-time approximation.", "Our own correction for the longest sound waves, which phono3py's mesh samples poorly, gives 9% of the conductivity.", "A separate calculation of its harmonic spectrum, by frozen waves, found no imaginary mode at its own wavevectors.", "The remaining notes are on the crystal's structure and ground state.", "Another structure of this formula, one from Alexandria in space group I-42d, lies 12 meV per atom below the crystal."]}, "run_times": {"this_property": ["Drawing of randomly displaced supercells: 1 s on 4 vCPUs (AMD EPYC).", "r²SCAN+rVV10 single point, 40 runs: from 7 s (32 atoms, 2×2×2 k-mesh) to 26 s (32 atoms, 3×3×3 k-mesh) on 16 vCPUs (AMD EPYC), summing to 7.7 min.", "r²SCAN+rVV10 single point, 92 runs: from 5 s (16 atoms, 2×2×2 k-mesh) to 32 s (28 atoms, 9 k-points) on 4 vCPUs, summing to 23 min.", "r²SCAN DFPT permittivity and Born charges with their ground state (4 atoms, 216 k-points, 1,000-point k-mesh for the density and further k-points of its own for the field's response): 91 s on 4 vCPUs (AMD EPYC).", "phono3py and FourPhonon, phonon Boltzmann transport with three-phonon scattering and randomly sampled four-phonon processes, after a fit of force constants to given forces (4 atoms, 3,757 three-phonon q-points): 2.8 min on 16 vCPUs (Intel Xeon).", "Together these used 4.5 vCPU-hours."]}}